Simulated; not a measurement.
{"formula": "K2PaOsO6", "space_group": "Fm-3m", "property": "band gap", "method": {"name": "HSE06, without phonons or spin–orbit coupling", "program": "dft", "known_error": "In our one test on a magnet of a 4d or 5d metal HSE06's gap was about 2 eV wider than the measured one, and in 44 magnetic insulators of 3d metals it missed by 0.7 eV on average."}, "notes": ["Whether the gap is direct is judged in the zone of the magnetic cell, which is twice as large as the crystal's primitive cell and folds its bands.", "HSE06 with spin–orbit coupling isn't set up here for magnets.", "Spin–orbit coupling, which is left out, may change this gap.", "The remaining notes are on the crystal's structure and ground state.", "Few compounds of Pa have been made, so a missing competing phase is likelier than usual.", "The magnetic orders were compared without spin–orbit coupling, which is strong on Os, and can change which is lowest.", "r²SCAN can choose the wrong magnetic order, or give one to a crystal that really has none."], "caution": "Some of these results are doubtful; see the notes after them.", "structure": {"cell": {"a": 8.259}, "sites": [["K", "8c", 0.25, 0.25, 0.25], ["Pa", "4a", 0, 0, 0], ["Os", "4b", 0.5, 0.5, 0.5], ["O", "24e", 0.2628, 0, 0]], "relaxed_in": "r²SCAN", "starting_structure": "a calculated one from the Alexandria database"}, "values": {"band_gap_eV": 1.64, "gap_type": "indirect", "least_direct_gap_eV": 2.18, "band_gap_with_spin_orbit_eV": null}, "ground_state": {"method": "r²SCAN", "program": "dft", "energy_above_hull_meV_per_atom": 0, "band_gap_eV": 0.52, "band_gap_with_spin_orbit_eV": 0.5, "magnetic_order": "antiferromagnetic"}, "notes_on_the_results": {"notes": ["HSE06 can hold up moments and open a false gap in a compound of a 4d or 5d metal that is really a metal, as many ruthenates and molybdates are."]}, "run_times": {"this_property": ["HSE06 single point with band energies (20 atoms, 32 k-points, bands at 1 k-point, spin-polarised): 3.5 min on 16 vCPUs (Intel Xeon)."]}}